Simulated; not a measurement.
{"formula": "Bi2FeInO6", "space_group": "R3", "property": "refractive index and optical absorption", "method": {"name": "r²SCAN+U by independent particles, moved to HSE06's gap, without excitons, local fields, phonons or spin–orbit coupling", "program": "dft", "known_error": "We have no test on magnets, and in our tests on 54 other crystals with direct gaps over 1.2 eV, it missed the refractive index measured below the gap by 3% on average."}, "notes": ["In a magnet one shift for all transitions is crude, and those within an ion's own shell, which colour many such crystals, are missing. If p, d or f levels of Bi form a band edge, spin–orbit coupling mixes them, which can brighten a weak or forbidden transition, though not one that parity forbids.", "Spin–orbit coupling, which is left out, narrows the band gap by an estimated 0.09 eV, and may move the onsets by as much.", "The onsets share the error of HSE06's gap. In our tests on 44 magnetic insulators of 3d metals, HSE06 missed the measured gap, mostly an edge of absorption, by 0.7 eV on average, and was usually too wide.", "The remaining notes are on the crystal's structure and ground state.", "In our tests on oxides, the gap in r²SCAN with a U missed measured ones by 0.5 eV on average, and was about as often too wide as too narrow.", "r²SCAN+U can choose the wrong magnetic order, or give one to a crystal that really has none."], "caution": "Some of these results are doubtful; see the notes after them.", "values": {"refractive_index_at_long_wavelengths": 2.34, "electronic_permittivity": 5.46, "refractive_index_at_589_nm": 2.44, "refractive_index_at_589_nm_by_polarisation": {"across c": 2.48, "along c": 2.38}, "birefringence_at_long_wavelengths": 0.079, "birefringence_at_589_nm": 0.104, "abbe_number": 16, "onset_of_direct_absorption_at_1_per_μm_eV": 3.51, "onset_above_band_gap_eV": 0.04, "onset_of_direct_absorption_at_10_per_μm_eV": 3.63, "direct_absorption_at_589_nm_per_μm": 0, "efficiency_of_an_ideal_solar_cell_0.5_μm_thick_by_direct_absorption_percent": 1.2}, "structure": {"cell": {"a": 5.732, "c": 14.276}, "sites": [["Bi", "3a", 0, 0, 0], ["Bi", "3a", 0, 0, 0.4986], ["Fe", "3a", 0, 0, 0.2174], ["In", "3a", 0, 0, 0.7186], ["O", "9b", 0.0976, 0.3484, 0.2776], ["O", "9b", 0.0997, 0.7285, 0.7812]], "relaxed_in": "r²SCAN+U (U = 2.5 eV on Fe)", "starting_structure": "a calculated one from the Alexandria database"}, "ground_state": {"method": "r²SCAN+U", "program": "dft", "energy_above_hull_meV_per_atom": 38, "magnetic_order": "antiferromagnetic"}, "notes_on_the_results": {"notes": ["Every transition is moved up by 0.88 eV, which makes the least direct gap 3.51 eV, as in HSE06. The band gap in HSE06 is 3.48 eV, and without phonons nothing is absorbed between the two.", "The transition across r²SCAN+U's least direct gap is weak: its Kane energy 2|p|²/m is 0.03 eV, as a mean over polarisations (0.05 across c and 0.00 along c). The first transition at that point whose mean Kane energy is 1 eV or more lies 1.69 eV higher.", "The polarisations' onsets lie close together: their spread, from where one reaches 1 per μm to where all do, is 0.06 eV.", "Up to 11 eV, the mean ε₂, smoothed, has peaks of 2.9 at 3.8 eV, 8.4 at 5.5 eV and 7.4 at 7.3 eV.", "The order of its spins splits polarisations that the given structure makes alike, so the spread of the onsets is unsure, and the birefringence may owe something to that order."]}, "run_times": {"this_property": ["HSE06 single point with band energies (20 atoms, 24 k-points, bands at 8 k-points, spin-polarised): 84 s on 16 vCPUs (AMD EPYC).", "r²SCAN+U single point with independent-particle optics, 2 runs (20 atoms, 162 k-points, spin-polarised): 2.5 min (1 k-point for the optics, 42 empty bands) and 28 min (69 empty bands) on 16 vCPUs (AMD EPYC).", "Together these used 8.5 vCPU-hours."]}}